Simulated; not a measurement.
{"formula": "Ca3(SeO4)(TeO3)2", "space_group": "P2_1", "property": "relaxed structure and formation energy", "method": {"name": "r²SCAN", "program": "dft", "known_error": "On oxides and halides in our tests, it missed measured formation enthalpies by 0.07 eV per atom and volumes by 1% on average. Its competing phases and elements may have used any of our builds. Put on one zero, their energies agreed within 0.13 meV per atom in nine of ten, but about one magnetic run in fifty ended in another state."}, "notes": ["A learned potential took the relaxation's first steps, and DFT finished it. No distortion of lower symmetry was looked for, except any that an order of spins or orbitals brings, so the crystal may be unstable against one.", "The values with spin–orbit coupling rest on a further run, with no atom moved. All the others leave it out.", "The hull is built from a list of measured and predicted phases of these elements, in the same method. Most of those were relaxed by a learned potential and then loosely by DFT, which in a few left the potential's cell as it was.", "A label such as Ca1 counts that element's sites, in the structure's order.", "Our list of phases has no other structure of this formula, so none was compared.", "The gap in r²SCAN is typically 20 to 30% too narrow, by our tests."], "structure": {"cell": {"a": 8.39, "b": 5.62, "c": 11.168, "beta": 108.38}, "sites": [["Ca", "2a", 0.0094, 0, 0.1328], ["Ca", "2a", 0.0405, 0.4331, 0.3934], ["Ca", "2a", 0.3239, 0.4759, 0.1996], ["Te", "2a", 0.2649, 0.9856, 0.952], ["Te", "2a", 0.2945, 0.9595, 0.4346], ["Se", "2a", 0.3498, 0.4757, 0.7196], ["O", "2a", 0.0863, 0.8832, 0.8157], ["O", "2a", 0.123, 0.063, 0.4944], ["O", "2a", 0.1607, 0.2282, 0.0181], ["O", "2a", 0.1787, 0.7299, 0.3176], ["O", "2a", 0.2134, 0.3708, 0.7843], ["O", "2a", 0.2139, 0.753, 0.0541], ["O", "2a", 0.252, 0.5935, 0.5806], ["O", "2a", 0.2411, 0.2015, 0.3126], ["O", "2a", 0.4662, 0.6826, 0.8113], ["O", "2a", 0.4688, 0.2561, 0.6997]], "relaxed_in": "r²SCAN", "before_relaxation": {"source": "a calculated one from the Open Quantum Materials Database", "space_group": "P2_1", "cell": {"a": 8.266, "b": 5.591, "c": 11.101, "beta": 108.52}, "sites": [["Ca", "2a", 0.0156, 0, 0.1351], ["Ca", "2a", 0.0419, 0.4345, 0.3949], ["Ca", "2a", 0.3242, 0.4777, 0.1987], ["Te", "2a", 0.2687, 0.9912, 0.949], ["Te", "2a", 0.3024, 0.9585, 0.4393], ["Se", "2a", 0.3497, 0.4773, 0.7211], ["O", "2a", 0.085, 0.8772, 0.8132], ["O", "2a", 0.1262, 0.0706, 0.4974], ["O", "2a", 0.1595, 0.234, 0.0165], ["O", "2a", 0.1795, 0.7313, 0.318], ["O", "2a", 0.2078, 0.3573, 0.7819], ["O", "2a", 0.2211, 0.7568, 0.0551], ["O", "2a", 0.251, 0.6113, 0.5825], ["O", "2a", 0.2522, 0.2053, 0.3162], ["O", "2a", 0.4675, 0.681, 0.8227], ["O", "2a", 0.4709, 0.2583, 0.6938]]}}, "values": {"formation_energy_eV_per_atom": -2.021, "energy_above_hull_meV_per_atom": 21, "cohesive_energy_eV_per_atom": 4.63, "band_gap_eV": 4.27, "gap_is_direct": false, "least_direct_gap_eV": 4.37, "density_g_per_cm3": 4.08, "volume_Å3_per_atom": 15.62, "magnetic_order": "none", "formation_energy_with_spin_orbit_eV_per_atom": -2.014, "band_gap_with_spin_orbit_eV": 4.26, "least_direct_gap_with_spin_orbit_eV": 4.36, "dimensions_of_bonding": 3, "is_polar": true, "nearest_neighbours_Å": {"Se–O": 1.64, "Te–O": 1.86, "Ca–O": 2.23}, "neighbours": {"Ca1": "8 O at 2.39 to 2.72 Å", "Ca2 and Ca3": "6 O at 2.23 to 2.51 Å [more O from 3.19 Å]", "Te1 and Te2": "3 O at 1.86 to 1.89 Å [TeO₃ trigonal pyramid]", "Se": "4 O (1 at 1.64 and 3 at 1.65 Å) [SeO₄ tetrahedron]", "O1 and O2": "1 Te at 1.86 Å and 2 Ca at 2.25 to 2.43 Å", "O3 and O4": "1 Te at 1.88 to 1.89 Å and 3 Ca at 2.34 to 2.59 Å", "O5, O7, O9 and O10": "1 Se at 1.64 to 1.65 Å and 1 Ca at 2.35 to 2.45 Å", "O6 and O8": "1 Te at 1.87 to 1.88 Å and 3 Ca (1 at 2.23 to 2.24 and 2 at 2.51 to 2.72 Å)"}, "shortest_distances_of_other_pairs_Å": {"Ca–Ca": 3.67}, "lowest_mixture_of_other_formulas": [{"formula": "CaSeO3", "space_group": "P2_1/c", "share_of_atoms": 0.312, "formation_energy_eV_per_atom": -2.038, "structure_is_from": "the Materials Project"}, {"formula": "Ca4Te5O14", "space_group": "Pbca", "share_of_atoms": 0.287, "formation_energy_eV_per_atom": -2.008, "structure_is_from": "the Materials Project"}, {"formula": "CaTeO4", "space_group": "Pbcn", "share_of_atoms": 0.263, "formation_energy_eV_per_atom": -1.963, "structure_is_from": "the Materials Project"}, {"formula": "Ca5Te3O14", "space_group": "Cmce", "share_of_atoms": 0.138, "formation_energy_eV_per_atom": -2.271, "structure_is_from": "the Materials Project"}], "energy_above_that_mixture_meV_per_atom": 21}, "notes_on_the_results": {"notes": ["Through its 8 O, Ca1 shares edges with 6 Ca and 3 Te, and corners with 1 Ca, 1 Te and 1 Se. Through its 6 O, Ca2 shares edges with 2 Ca and 1 Te, and corners with 3 Ca (Ca–O–Ca 114 to 120°), 3 Te and 1 Se. Through its 6 O, Ca3 shares edges with 4 Ca, and corners with 4 Te and 2 Se. Through its 3 O, each Te shares edges with 2 Ca, and corners with 4 Ca. Through its 4 O, Se shares corners with 4 Ca.", "The formation energy is relative to fcc Ca, trigonal Te, trigonal Se and O₂ molecules.", "No moments survive from a start with parallel spins.", "The band gap is indirect, from the zone-boundary point k = (0, 0, 0.5) to a point near k = (0.5, 0.36, 0). The least direct gap lies at a point near k = (0.5, 0.28, 0). Here k is in the reciprocal axes of the conventional cell."]}, "run_times": {"relaxation_and_ground_state": ["The learned potential PET-MAD, first guess at the structure, which DFT may not use (32 atoms): 21 s on 4 vCPUs (AMD EPYC).", "r²SCAN single point, 2 runs (32 atoms): 22 s (24 k-points, spin-polarised) and 29 s (96 k-points) on 16 vCPUs (AMD EPYC).", "r²SCAN single point (32 atoms, 12 k-points): 20 s on 4 vCPUs (AMD EPYC).", "r²SCAN relaxation (32 atoms, 24 k-points, 6 steps): 20 s on 16 vCPUs (AMD EPYC).", "r²SCAN single point with band energies, 3 runs (32 atoms, 24 k-points): from 18 s (bands at 17 k-points) to 36 s (bands at 63 k-points) on 16 vCPUs (AMD EPYC), summing to 81 s.", "r²SCAN+SOC single point with band energies (32 atoms, 12 k-points, bands at 15 k-points): 37 s on 16 vCPUs (AMD EPYC).", "Together these used 53 vCPU-minutes."]}}